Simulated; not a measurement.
{"formula": "Bi2Te3", "space_group": "C2/m", "property": "point defect", "of": {"defect": "Yb on Bi's site", "site": ["Bi", "4i", 0.2319, 0, 0.6937]}, "method": {"name": "r²SCAN+rVV10 supercell at one k-point, searched from several starting structures in PBEsol, corrected for its size, and set against HSE06's band edges", "program": "VASP 6.6.1, with our DFT code for the band edges and the permittivity, and pydefect 0.10.1 for the correction", "known_error": "Levels of a 4f shell weren't checked against measurement, but in r²SCAN Eu's lay 1.1 and 2.9 eV nearer the valence band, in two crystals, than an empirical model of spectra puts them; formation energies were 0.5 eV off for Schottky and Frenkel pairs, nearly all in halides, and a like calculation of neutral oxygen vacancies was 0.8 eV off."}, "notes": ["Only the nearest neighbours are listed, so longer bonds may be left out.", "The remaining notes are on the crystal's structure and ground state.", "Without spin–orbit coupling, the gap in r²SCAN+rVV10 of a compound of Pb, Bi or Po can be far wider than the real one, as it is in PbTe and Bi₂Te₃.", "With spin–orbit coupling a gap in r²SCAN+rVV10 is usually too narrow, so it needn't be nearer the real one than the gap without."], "caution": "Some of these results are doubtful; see the notes after them.", "structure": {"cell": {"a": 15.743, "b": 4.322, "c": 10.221, "beta": 94.42}, "sites": [["Bi", "4i", 0.0225, 0, 0.2891], ["Bi", "4i", 0.2319, 0, 0.6937], ["Te", "4i", 0.1737, 0, 0.1364], ["Te", "4i", 0.3641, 0, 0.5049], ["Te", "4i", 0.4288, 0, 0.1387]], "relaxed_in": "r²SCAN+rVV10", "starting_structure": "a calculated one from the Materials Cloud three-dimensional crystals database, as copied in the data set Massive Atomic Diversity"}, "values": {"stable_charges": null, "transition_levels": null, "formation_energy_with_fermi_level_at_valence_band_top_eV": null, "formation_energy_with_fermi_level_in_mid_gap_eV": null}, "ground_state": {"method": "r²SCAN+rVV10", "program": "our DFT code", "energy_above_hull_meV_per_atom": 66, "magnetic_order": "none"}, "notes_on_the_results": {"notes": ["Charges from +1 to −1 were calculated, in a supercell of 50 atoms whose images lie 10.2 Å apart. There, at one mean-value k-point, away from Γ, VASP relaxed seven defect structures with PBEsol, and then, with r²SCAN+rVV10, the best at each charge that the defect held. A relaxation stops, often at its first step in the second functional, once it is predicted to gain under 4 meV more in the first or 8 meV in the second, and that gain is counted. One that runs out of steps may have up to 50 meV left. The size correction (after Kumagai and Oba) uses a static permittivity of 20 to 104 by axis, from our DFT code's perturbation theory with r²SCAN. That functional gives this crystal a direct gap of only 0.52 eV, so the permittivity is a rough one, from a coarse k-mesh that avoids the points of high symmetry. Of two sites it is on the one that is lowest at a charge of −1, by 0.17 eV in PBEsol. Its other charges were started only there, and on another site its levels may differ.", "The band edges are HSE06's, by our DFT code, 0.5 eV apart. Aligned by the mean electrostatic potential, HSE06's valence-band top lies 0.17 eV below r²SCAN+rVV10's, and its conduction-band bottom 0.04 eV above r²SCAN+rVV10's, whose gap is 0.33 eV with the supercell's settings. Spin–orbit coupling is left out, and may narrow that gap by up to about 1 eV. Unless it is said below, a deep level stays put while those edges move, so its depth changes by that edge's shift.", "The defect's levels aren't settled, since at a charge of +1 and 0 a run didn't finish or didn't settle.", "The study goes on without counting those runs of the defect, so none of the numbers below is settled. That leaves no calculated state at a charge of +1, though one there may be stable. It may lie far lower, so any formation energy below may be far too high, and any charge beyond those that were calculated is a guess. The states that are counted give no level in the gap.", "At a charge of −1, it has 7 Te at 3.10 to 3.47 Å, where Bi had 5 Te at 2.95 to 3.26 Å, and lies 0.3 Å off the site. At a charge of 0 the defect has the trapped hole. 99% of its orbital is on one Yb. The Yb's 7 bonds to Te, of 3.10 to 3.47 Å, change by between −0.03 and +0.07 Å.", "Formation energy, not settled: −0.11 eV with the Fermi level in mid-gap (−0.11 eV at the valence-band top and −0.11 eV at the conduction-band bottom), under the conditions of growth that favour the defect most, with chemical potentials, counted from the elements at 0 K, of −3.84 eV for Yb and −0.49 eV for Bi, in equilibrium with solid BiTe₂ (structure by analogy) and solid Yb₅Te₆ from our own calculations. Where the energy is below zero, the defect would form until it had moved the Fermi level. These energies put the crystal 5 meV per atom above its competing phases of other formulas, which is within the functional's error, so it is taken as level with them, which narrows the chemical potentials' range or fixes them.", "At a charge of +1 and 0 at least one starting structure didn't settle, or rearranged the whole cell, and is left out. Where Yb has a partly filled d or f shell, its levels are less sure, since r²SCAN misplaces such a shell. Spin–orbit coupling is left out, though it is strong in the f shell of Yb.", "The remaining notes are on the crystal's structure and ground state.", "The crystal lies 66 meV per atom above another structure of this formula, a measured one (COD 9012064) in space group R-3m."]}, "run_times": {"this_property": ["Our DFT code, r²SCAN single point, 2 runs (10 atoms): 9 s (36 k-points) and 16 s (120 k-points) on 4 vCPUs (AMD EPYC).", "Our DFT code, r²SCAN single point with band energies, 3 runs (10 atoms, 81 k-points): from 9 s (bands at 47 k-points) to 14 s (bands at 132 k-points) on 16 vCPUs, summing to 35 s.", "Our DFT code, r²SCAN single point with band energies, 2 runs (10 atoms): 14 s (60 k-points, bands at 4 k-points) and 16 s (81 k-points, bands at 20 k-points) on 4 vCPUs (AMD EPYC).", "Our DFT code, HSE06 single point with band energies (10 atoms, 60 k-points, bands at 8 k-points): 5.0 min on 16 vCPUs (Intel Xeon).", "Our DFT code, r²SCAN DFPT permittivity and Born charges with their ground state (10 atoms, 30 k-points): 2.4 min on 16 vCPUs (AMD EPYC).", "Our DFT code, r²SCAN DFPT Γ-point phonons with their ground state (10 atoms, 30 k-points): 7.5 min on 16 vCPUs (AMD EPYC).", "pydefect, finite-size charge corrections, 10 runs: 2 to 4 s each on 4 vCPUs, summing to 28 s.", "Its runs, timed or not, include those on the perfect crystal, and any on an element, but not those behind its hull of competing phases."]}}